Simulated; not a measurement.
{"property": "capture of carriers at a defect's level", "host": "tetragonal SrTiO₃", "formula": "SrTiO3", "space_group": "I4/mcm", "defect": "Hg on a site of Ti", "symbol": "Hg_Ti", "level": "(0/-1)", "method": "Every value is calculated by DFT, and not measured, in our plane-wave PAW DFT code. Each is under its method's name: the screened hybrid HSE06; DD-r²SCAN, which is r²SCAN with a share of 1/ε∞ = 0.177 of unscreened exact exchange; the middle-range hybrid HISS; or plain r²SCAN, whose gap is too narrow. The cell has 130 sites, on r²SCAN's lattice, with one mean-value k-point and smooth cutoffs centred on 510 eV (HSE06 and HISS) and 540 eV (DD-r²SCAN and r²SCAN). Each charge's start came from a search of many sites, shapes and spins in r²SCAN and HSE06. HSE06 relaxed those starts. To find two states that a downhill path joins, one charge's structure is then given the other charge and relaxed. Each method relaxed both states at those spins, and followed each along the line through the minima, with closed shells kept unpolarised. Lower electronic states were searched for at both minima's structures, and not at the other points. The points take a looser SCF tolerance than the default, which moved a test's energy by under 0.2 meV. Where the carrier leaves its orbital on the defect, the difference of the two curves is extended as a straight line. Levels have Kumagai and Oba's correction (Phys. Rev. B 89, 195205), and count from that method's own band edges. The ions beyond the cell are added, as a second vibration that a point charge displaces, to the relaxation energies, Huang–Rhys factors, light, barriers and cross-sections. Cross-sections follow Alkauskas, Yan and Van de Walle (Phys. Rev. B 90, 075202), on each method's anharmonic curves. All take HSE06's electron–phonon coupling with the bands within 26 meV of the edge, uncorrected for the cell's charge, and a point charge's Sommerfeld factor at HSE06's harmonic mean mass. That analysis is by our own code. There is no spin–orbit coupling, dispersion term, vibrational entropy or narrowing of the gap by vibrations.", "lab_check": {"result": "This kind missed most of the marks that were set before it was compared with measurements. Only its levels passed. The figures are HSE06's, mostly for Si, Ge and GaN, and no gate oxide or silicon nitride was checked.", "levels": "Passed in HSE06 and DD-r²SCAN, and missed in the other two. 55 of 57 were found, and missed by 0.13 eV on average (10% of the gap), and by up to 0.67. DD-r²SCAN's missed by 0.13, HISS's by 0.18 and r²SCAN's by 0.28. Differences within a host missed by 0.14 eV, which is 90% of their mean size, though those over 0.2 eV had the right sign in 93% of pairs. The only three in oxides (Ga₂O₃ and ZnO) were all about 0.4 eV too shallow (34 to 71% of their depth). HSE06's gaps of GaN and AlN are 8% too narrow, and the other hybrids' 5 to 16% too wide. Oxides' gaps may be further off.", "relaxation_energies": "Missed. 20 were too large by 0.17 eV on average (53% of the measured mean), as an offset and not a factor, and the other hybrids' were larger still. In GaN about 0.07 eV of that comes from how the measured ones are defined. Changes within a host were good to 28%, and those over 0.1 eV had the right sign in 96% of pairs. Ten phonon energies were 37% too low, largely as they leave out the ions beyond the cell.", "light": "Missed. All 16 energies were too low, by 0.45 eV on average (17%; DD-r²SCAN's missed by 12% and HISS's by 11%) and by up to 1.3 in ZnO, though changes over 0.2 eV within a host all had the right sign. Ten widths in GaN were within 11% on average, but their order was unreliable.", "cross_sections": "Missed badly. 30 of 44 got a value. The 16 that release under three times their relaxation energy were off by a median factor of 10, and by up to 10⁵. The other 14 were off by a median factor of about 6,000, and by up to 10¹⁰ or more, nearly all too low, as were all 7 at attractive centres.", "barriers": "Missed. The cross-sections' own had a value for only 11, which missed by 0.02 eV on average, or as much as their size. Of the 16 classical barriers on the curves, 8 were under 0.1 eV, and the rest were 0.12 to 2.3 eV. So a high barrier or a small cross-section here doesn't show that the real capture is slow."}, "known_error": "A random sample, of 69 levels of 25 defects, was repeated in HSE06 in a cell about twice as large, at one k-point. In gaps over 2 eV the levels moved by 0.3% of the gap on average, the relaxation energies by 1.5% of their mean and the barriers by 5% of theirs. In narrower gaps those were 1.3%, 7% and 27%, the last mostly in a few cases. Cross-sections typically moved under twofold, but at worst by over 10⁵ (in Ge). By the later, fuller set of those repeats, about one in nine distances between the minima, and one in seven Huang–Rhys factors, moved by 10% or more. Searching 26 crossings in all coordinates changed their barriers by about 20% of their mean, and lowered 5 by over 0.1 eV. In a small cell, VASP's HSE06 repeated 172 sums of the two relaxation energies to 0.3% of their mean in the wider gaps, and to 0.5% in the narrower. In one more it ended in another electronic state, and was 55% higher. A barrier that rests on an extended curve is rough. Searching 47 defects again, with three times the random moves, found a state that was over 0.1 eV lower at 5 of their 154 stable charges (3%), all in oxides.", "definitions": "Q is the mass-weighted distance along the straight line from the higher charge's minimum (x = 0) to the lower's (x = 1). A charge's relaxation energy is its energy at the other's structure above its own minimum. Its phonon energy is from the cell's curvature along Q about that minimum, and its Huang–Rhys factor counts the phonons in its relaxation. A barrier on the curves is the least classical energy at which the two states meet, with the carrier at its band's edge. Tunnelling or a crossing off the line can make a real activation energy far lower, and a repulsive centre's field adds to it. Marcus's is (released − λ)²/4λ, for the mean relaxation energy λ, where the two are within twofold. A capture is inverted if it releases more than the final charge's relaxation energy. Light's energies are vertical ones, between the level and that band's edge. They're given where they lie in the gap and both charges keep the carrier on the defect, and don't show that it glows. A width is at half height, for a Gaussian. It takes one vibration along the line for all those in the cell, and so is narrower than they would give wherever soft and stiff ones both take part. A cross-section is for direct capture by many phonons alone, into one final structure, and is the coefficient over √(3kT/m), with the density-of-states mass. It leaves out capture through excited or hydrogen-like states, other vibrations, Auger capture and light, so a real one can be far larger. The carrier is taken to be in its band, though many oxides trap holes by themselves. A host's atom between the sites, with an empty site beside it, has sometimes just swung aside by about 1 Å, with its bonds whole. A small v is a vacancy.", "notes_with_values_in_HSE06_unless_they_name_another_method": ["This host has a very soft polar vibration, so its values depend more than most on the cell and the lattice.", "Some of these results are doubtful; see the notes after them."], "band_gap_eV": {"HSE06": 3.35, "DD-r²SCAN": 3.75, "HISS": 4.06, "r²SCAN": 2.3}, "level_above_valence_band_eV": {"HSE06": 1.0, "DD-r²SCAN": 1.18, "HISS": 1.4, "r²SCAN": 0.55}, "distance_between_the_minima_u½Å": {"HSE06": 2.33, "DD-r²SCAN": 2.44, "HISS": 2.71, "r²SCAN": 2.01}, "longest_move_of_an_atom_Å": {"HSE06": 0.17, "DD-r²SCAN": 0.2, "HISS": 0.23, "r²SCAN": 0.16}, "part_of_each_relaxation_energy_from_ions_beyond_the_cell_eV": 0.31, "states": [{"charge": 0, "net_spin_μB": 0, "structure_in_HSE06": "One Hg lies on a 6-fold site of Ti, with 6 O at 1.98 to 2.29 Å.", "relaxation_energy_eV": {"HSE06": 1.04, "DD-r²SCAN": 1.03, "HISS": 1.23, "r²SCAN": 0.78}, "phonon_energy_meV": {"HSE06": 36, "DD-r²SCAN": 34, "HISS": 34, "r²SCAN": 34}, "Huang_Rhys_factor": {"HSE06": 24.0, "DD-r²SCAN": 24.0, "HISS": 30.0, "r²SCAN": 17.0}}, {"charge": -1, "net_spin_μB": 1, "structure_in_HSE06": "One Hg lies on a 6-fold site of Ti, with 6 O at 2.09 to 2.26 Å.", "relaxation_energy_eV": {"HSE06": 1.25, "DD-r²SCAN": 1.24, "HISS": 1.41, "r²SCAN": 1.0}, "phonon_energy_meV": {"HSE06": 38, "DD-r²SCAN": 36, "HISS": 36, "r²SCAN": 37}, "Huang_Rhys_factor": {"HSE06": 28.0, "DD-r²SCAN": 29.0, "HISS": 34.0, "r²SCAN": 22.0}}], "electron_capture": {"reaction": "Hg_Ti(0) + e⁻ → Hg_Ti(-1)", "centre": "neutral", "energy_released_eV": {"HSE06": 2.35, "DD-r²SCAN": 2.58, "HISS": 2.66, "r²SCAN": 1.75}, "Marcus's_barrier_eV": {"HSE06": 0.32, "DD-r²SCAN": 0.46, "HISS": 0.34, "r²SCAN": 0.21}, "emitted_light_eV": {"HSE06": 1.1, "DD-r²SCAN": 1.34, "HISS": 1.25, "r²SCAN": 0.75}, "its_width_at_0_K_eV": {"HSE06": 0.61, "DD-r²SCAN": 0.6, "HISS": 0.62, "r²SCAN": 0.57}, "absorbed_light_that_frees_the_carrier_eV": {"DD-r²SCAN": 3.61, "HISS": 3.89}, "direct_multiphonon_cross_section_at_300_K_cm²": {"HSE06": 1.4e-17, "DD-r²SCAN": 1.3e-18, "HISS": 6.1e-18, "r²SCAN": 1.3e-16}, "its_range_among_the_hybrids_in_decades": 1.0, "in_HSE06": {"coupling_eV_per_u½Å": 0.017, "coupling_taken_at": "Hg_Ti(-1)", "Sommerfeld_factor_at_300_K": 1.0, "coefficient_at_300_K_cm³_per_s": 1.6e-10, "cross_section_cm²": {"150 K": 6.4e-18, "450 K": 3.2e-17}, "its_activation_energy_near_300_K_eV": 0.05}}, "hole_capture": {"reaction": "Hg_Ti(-1) + h⁺ → Hg_Ti(0)", "centre": "attractive", "energy_released_eV": {"HSE06": 1.0, "DD-r²SCAN": 1.18, "HISS": 1.4, "r²SCAN": 0.55}, "barrier_on_the_curves_eV": {"HSE06": 0.0, "DD-r²SCAN": 0.01, "HISS": 0.01, "r²SCAN": 0.02}, "Marcus's_barrier_eV": {"HSE06": 0.0, "DD-r²SCAN": 0.0, "HISS": 0.0, "r²SCAN": 0.03}, "emitted_light_eV": {"DD-r²SCAN": 0.14, "HISS": 0.17}, "absorbed_light_that_frees_the_carrier_eV": {"HSE06": 2.25, "DD-r²SCAN": 2.41, "HISS": 2.81, "r²SCAN": 1.55}, "doubts_on_the_cross_section": "An attractive centre often captures much faster through its hydrogen-like states.", "direct_multiphonon_cross_section_at_300_K_cm²": {"HSE06": 6.9e-15, "DD-r²SCAN": 6.8e-15, "HISS": 7.5e-15, "r²SCAN": 3e-15}, "its_range_among_the_hybrids_in_decades": 0.0, "in_HSE06": {"coupling_eV_per_u½Å": 0.016, "coupling_taken_at": "Hg_Ti(0)", "Sommerfeld_factor_at_300_K": 1.3, "coefficient_at_300_K_cm³_per_s": 4.5e-08, "cross_section_cm²": {"150 K": 1.2e-14, "450 K": 4.8e-15}, "its_activation_energy_near_300_K_eV": -0.02}}, "agreement_between_methods": {"the_level_lies": {"in the gap's lower half": "HSE06, DD-r²SCAN, HISS and r²SCAN"}, "the_lower_barrier_on_the_curves_is": {"the hole's": "HSE06, DD-r²SCAN, HISS and r²SCAN"}, "the_electron's_capture_is": {"inverted": "HSE06, DD-r²SCAN, HISS and r²SCAN"}, "the_hole's_capture_is": {"not inverted": "HSE06 and r²SCAN", "inverted": "DD-r²SCAN and HISS"}, "range_of_λ_among_the_hybrids_as_percent_of_its_mean": 15}, "atoms_in_HSE06": {"orbital_that_takes_the_carrier": "By Löwdin's projections at x = 0.5 and one k-point, which can make like atoms differ, it has 23% on Hg1 (mostly d), 15% on O2 (mostly p), 14% on O1 (mostly p), 14% on O4 (mostly p) and 14% on O3 (mostly p), and 6% on the half of the atoms that is furthest from the defect.", "bonds_and_near_distances_that_change_most_Å_from_0_to_-1": ["Sr1–O6 2.910 → 2.716", "Sr3–O6 2.728 → 2.912", "Ti1–O4 2.040 → 1.876", "O3–Ti2 2.020 → 1.863", "Ti3–O2 2.058 → 1.911", "O3–Hg1 1.984 → 2.110"], "columns": "atom | place at x = 0, in Å from the defect's middle | move to x = 1, in Å | moments at x = 0 and 1, in μB | Bader charges likewise", "nearest_atoms": ["Hg1 | 0.00 0.00 0.00 | 0.01 0.00 -0.01 | 0.00 0.28 | 1.56 1.35", "O1 | 1.42 -1.36 0.24 | 0.10 -0.05 0.08 | 0.00 0.16 | -1.17 -1.22", "O2 | 1.38 1.39 -0.31 | 0.03 0.14 0.05 | 0.00 0.16 | -1.17 -1.23", "O3 | -1.43 1.36 -0.20 | -0.12 0.04 -0.03 | 0.00 0.14 | -1.18 -1.23", "O4 | -1.38 -1.40 0.34 | -0.05 -0.12 -0.03 | 0.00 0.14 | -1.17 -1.22", "O5 | -0.17 -0.37 -2.25 | 0.04 0.02 0.03 | 0.00 -0.01 | -1.26 -1.26", "O6 | 0.11 0.41 2.25 | -0.17 -0.01 -0.03 | 0.00 -0.01 | -1.24 -1.25", "Sr1 | -2.76 0.02 1.97 | 0.02 0.00 -0.01 | 0.00 0.00 | 1.64 1.64", "Sr2 | -2.74 0.04 -2.02 | 0.00 -0.02 -0.01 | 0.00 0.00 | 1.64 1.64", "Sr3 | 2.79 0.00 1.95 | 0.03 0.02 0.01 | 0.00 0.00 | 1.64 1.63", "Sr4 | 0.04 -2.80 1.96 | 0.01 0.01 0.00 | 0.00 0.00 | 1.64 1.63", "Sr5 | 0.01 2.81 -1.99 | 0.00 0.00 0.00 | 0.00 0.00 | 1.64 1.64", "Sr6 | 2.81 0.04 -2.00 | 0.00 0.01 0.01 | 0.00 0.00 | 1.64 1.64", "Sr7 | 0.03 -2.82 -1.99 | -0.01 0.00 -0.01 | 0.00 0.00 | 1.64 1.63", "Ti1 | -2.78 -2.82 -0.08 | 0.02 0.04 0.01 | 0.00 0.02 | 2.39 2.39", "Ti2 | -2.78 2.85 0.00 | 0.04 -0.04 -0.01 | 0.00 0.02 | 2.40 2.40", "Ti3 | 2.81 2.85 -0.03 | 0.01 -0.04 -0.02 | 0.00 0.01 | 2.39 2.40"]}, "curves_in_HSE06": {"columns": "x | Q in u½Å | the cell's energy in eV above its own minimum, of Hg_Ti(0) | of Hg_Ti(-1). Brackets mark a point that the curve leaves out, as one charge's electrons are changing their state there or before it, and a dash one that wasn't obtained.", "points": ["-1.55 | -3.61 | 2.630 | –", "-1.18 | -2.75 | 1.426 | (3.956)", "-0.81 | -1.88 | 0.624 | 3.106", "-0.42 | -0.98 | 0.158 | 1.900", "0.00 | 0.00 | 0.000 | 0.933", "0.25 | 0.58 | 0.051 | 0.524", "0.50 | 1.17 | 0.196 | 0.233", "0.75 | 1.75 | 0.425 | 0.059", "1.00 | 2.33 | 0.729 | 0.000", "1.39 | 3.24 | 1.316 | 0.145", "1.78 | 4.16 | (1.968) | 0.611", "2.17 | 5.06 | – | 1.275", "2.77 | 6.45 | – | 2.995"]}, "host_crystal": {"primitive_cell_Å": ["-5.5178 0.0000 0.0000", "0.0000 -5.5178 0.0000", "2.7589 2.7589 3.9129"], "supercell_matrix": [[-2, 1, 0], [-1, -1, 1], [2, 1, 3]], "nearest_image_Å": 12.3, "means_over_directions_in_r²SCAN": {"optical_permittivity": 5.65, "static_permittivity": 335.0, "mean_longitudinal_optical_phonon_meV": 91}, "masses_of_one_band_and_valley_in_HSE06": {"electron": {"density_of_states": 1.0, "harmonic_mean": 0.59}, "hole": {"density_of_states": 3.2, "harmonic_mean": 1.2}}}, "notes_on_the_results": {"notes_with_values_in_HSE06_unless_they_name_another_method": ["This Hg_Ti(0) lies 0.12 eV above the lowest that was found at that charge, and so is metastable. The level between the two charges' lowest states is at 1.13 eV from the valence band's edge.", "Hg_Ti(0) is never the lowest charge (a negative U), by at least 0.07 eV: +2 and -2 are equal at 1.09 eV from the valence band's edge.", "Hg_Ti(-1) is never the lowest charge (a negative U), by at least 0.11 eV: +2 and -2 are equal at 1.09 eV from the valence band's edge.", "In the search for starts, HSE06's perfect cell of this host gained energy by distorting, and a defect's two charges may take unequal parts of that gain."]}, "run_times": ["HSE06 relaxation and search for lower electronic states in our DFT code, 4 runs (130 atoms): 28 to 46 s each on one H100.", "HSE06 in our DFT code: both charges' relaxations, the points of both curves, and the searches for lower electronic states (130 atoms): 199 s on one H100.", "HSE06 relaxation of the perfect supercell, and band edges in the primitive cell, in our DFT code (130 atoms): 22 s on one H100.", "HSE06 electron–phonon couplings with the band edges in our DFT code (130 atoms): 105 s on one H100.", "DD-r²SCAN in our DFT code: both charges' relaxations, the points of both curves, and the searches for lower electronic states (130 atoms): 243 s on one H100.", "DD-r²SCAN relaxation of the perfect supercell, and band edges in the primitive cell, in our DFT code (130 atoms): 32 s on one H100.", "HISS in our DFT code: both charges' relaxations, the points of both curves, and the searches for lower electronic states (130 atoms): 290 s on one H100.", "HISS relaxation of the perfect supercell, and band edges in the primitive cell, in our DFT code (130 atoms): 38 s on one H100.", "r²SCAN in our DFT code: both charges' relaxations, the points of both curves, and the searches for lower electronic states (130 atoms): 892 s on 32 vCPUs (Intel Xeon 6975P-C).", "r²SCAN relaxation of the perfect supercell, and band edges in the primitive cell, in our DFT code (130 atoms): 18 s on 32 vCPUs (Intel Xeon)."]}